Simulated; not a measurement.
{"formula": "Mn2Ga", "space_group": "Pnma", "property": "relaxed structure and formation energy", "method": {"name": "r²SCAN", "program": "dft", "known_error": "On magnetic metals in our tests, it missed measured formation enthalpies by 0.08 eV per atom and volumes by 2% on average. Its competing phases and elements may have used any of our builds. Put on one zero, their energies agreed within 0.13 meV per atom in nine of ten, but about one magnetic run in fifty ended in another state."}, "notes": ["A learned potential took the relaxation's first steps, and DFT finished it. No distortion of lower symmetry was looked for, except any that an order of spins or orbitals brings, so the crystal may be unstable against one.", "The hull is built from a list of measured and predicted phases of these elements, in the same method. Most of those were relaxed by a learned potential and then loosely by DFT, which in a few left the potential's cell as it was.", "In our tests the cohesive energies of 22 transition metals missed by 0.4 eV per atom on average, and a compound carries its elements' errors in proportion.", "The states at the Fermi level are averaged over about 0.1 eV.", "A label such as Mn1 counts that element's sites, in the structure's order.", "The formation energy is relative to antiferromagnetic δ-Mn (lower in r²SCAN than its usual form) and α-Ga.", "r²SCAN can give a metal moments that are too large, or that the real one lacks, and can choose the wrong order.", "r²SCAN's large moments on Mn made several metals' volumes over 5% too large in our tests."], "values": {"formation_energy_eV_per_atom": -0.169, "energy_above_hull_meV_per_atom": 25, "cohesive_energy_eV_per_atom": 3.27, "band_gap_eV": 0.0, "states_at_fermi_level_per_eV_per_atom": 0.58, "unenhanced_sommerfeld_coefficient_mJ_per_K2_per_mol_of_atoms": 1.38, "density_g_per_cm3": 6.9, "volume_Å3_per_atom": 14.4, "magnetic_order": "antiferromagnetic", "kind_of_order_is_decided_in_this_method": true, "net_moment_μB_per_formula_unit": 0.0, "dimensions_of_bonding": 3, "is_polar": false, "nearest_neighbours_Å": {"Mn–Ga": 2.57}, "neighbours": {"Mn1": "5 Ga (2 at 2.63, 2 at 2.71 and 1 at 2.75 Å) and 7 Mn at 2.73 to 2.88 Å [cuboctahedron]", "Mn2": "5 Ga at 2.57 to 2.89 Å and 7 Mn at 2.76 to 2.88 Å", "Ga": "10 Mn at 2.57 to 2.89 Å"}, "shortest_distances_of_other_pairs_Å": {"Ga–Ga": 3.3}, "lowest_mixture_of_other_formulas": [{"formula": "Mn3Ga", "space_group": "I4/mmm", "share_of_atoms": 0.667, "formation_energy_eV_per_atom": -0.172, "structure_is_from": "the Materials Project"}, {"formula": "MnGa", "space_group": "P4/mmm", "share_of_atoms": 0.333, "formation_energy_eV_per_atom": -0.236, "structure_is_from": "the Materials Project"}], "energy_above_that_mixture_meV_per_atom": 25}, "measured": ["Measured on Mn2Ga (tetragonal DO22, I4/mmm): Sommerfeld coefficient 5.33 mJ/(K²·mol of atoms) (polycrystal, fit below 5 K; sample contains unknown impurity, low-temperature specific heat).", "Measured on Mn2Ga (tetragonal DO22, I4/mmm): band gap 0 eV (a metal, no gap).", "Measured on Mn2Ga (D022, I4/mmm): saturation moment per atom 0.47 μB."], "structure": {"cell": {"a": 5.419, "b": 3.965, "c": 8.044}, "sites": [["Mn", "4c", 0.0806, 0.25, 0.2272], ["Mn", "4c", 0.1549, 0.25, 0.5678], ["Ga", "4c", 0.1848, 0.25, 0.8932]], "relaxed_in": "r²SCAN", "before_relaxation": {"source": "a calculated one from the Alexandria database", "space_group": "Pnma", "cell": {"a": 5.22, "b": 3.841, "c": 7.672}, "sites": [["Mn", "4c", 0.087, 0.25, 0.2406], ["Mn", "4c", 0.1443, 0.25, 0.5732], ["Ga", "4c", 0.1572, 0.25, 0.9037]]}}, "notes_on_the_results": {"notes": ["Another structure of this formula, one built by analogy with a form of Ni₂Ga, in space group P3m1, lies 7 meV per atom below the crystal. That structure has a formation energy of −0.176 eV per atom and 14.3 Å³ per atom, and is listed with 6 atoms in its primitive cell. On its own mesh of k-points, that structure's gap is zero in r²SCAN."]}, "run_times": {"relaxation_and_ground_state": ["The learned potential PET-OMat, first guess at the structure, which DFT may not use (12 atoms): 10 s on 4 vCPUs (Intel Xeon).", "r²SCAN single point, 17 runs (12 atoms, spin-polarised): from 13 s (60 k-points) to 39 s (240 k-points, light settings) on 4 vCPUs (AMD EPYC), summing to 8.0 min.", "r²SCAN single point, 51 runs (spin-polarised): from 11 s (12 atoms, 240 k-points, light settings) to 41 s (24 atoms, 250 k-points) on 16 vCPUs (AMD EPYC), summing to 15 min.", "r²SCAN relaxation, 9 runs (spin-polarised): from 18 s (12 atoms, 210 k-points, 5 steps) to 62 s (24 atoms, 120 k-points, 7 steps) on 16 vCPUs (AMD EPYC), summing to 5.5 min.", "r²SCAN single point with band energies (12 atoms, 500 k-points, bands at 366 k-points, spin-polarised): 47 s on 16 vCPUs (AMD EPYC).", "Together these used 6.3 vCPU-hours."]}}